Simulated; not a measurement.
{"formula": "Tb3GaO6", "space_group": "Cmc2_1", "property": "refractive index and optical absorption", "method": {"name": "r²SCAN by independent particles, moved to HSE06's gap, without excitons, local fields, phonons or spin–orbit coupling", "program": "our DFT code"}, "notes": ["The 4f electrons of Tb are held in the core, so every transition from or to them is missing, and the real crystal can absorb light below these onsets.", "The remaining notes are on the crystal's structure and ground state.", "Tb is calculated as trivalent, with its 4f electrons held in the core, so their moment and levels are left out. Its PAW file is pslibrary's, regenerated with an added f projector that was set by agreement with VASP.", "The gap in r²SCAN is usually too narrow, but the 4f levels that are left out, above all Pr's and Tb's, can really lie inside a wide gap, and make the real one narrower still."], "values": {"refractive_index_at_long_wavelengths": 1.92, "electronic_permittivity": 3.69, "refractive_index_at_589_nm": 1.95, "refractive_index_at_589_nm_by_polarisation": {"along a": 1.94, "along b": 1.94, "along c": 1.97}, "birefringence_at_long_wavelengths": 0.029, "birefringence_at_589_nm": 0.031, "abbe_number": 46, "onset_of_direct_absorption_at_1_per_μm_eV": 5.57, "onset_above_band_gap_eV": 0.24, "onset_of_direct_absorption_at_10_per_μm_eV": 6.22, "direct_absorption_at_589_nm_per_μm": 0, "efficiency_of_an_ideal_solar_cell_0.5_μm_thick_by_direct_absorption_percent": 0.0}, "structure": {"cell": {"a": 8.885, "b": 11.135, "c": 5.429}, "sites": [["Tb", "4a", 0, 0.1026, 0], ["Tb", "8b", 0.1929, 0.3946, 0.0473], ["Ga", "4a", 0, 0.3071, 0.5786], ["O", "4a", 0, 0.2841, 0.2439], ["O", "4a", 0, 0.4606, 0.7187], ["O", "8b", 0.1573, 0.237, 0.7549], ["O", "8b", 0.1601, 0.0158, 0.2747]], "relaxed_in": "r²SCAN", "starting_structure": "a measured one from the Crystallography Open Database"}, "ground_state": {"method": "r²SCAN", "program": "our DFT code", "energy_above_hull_meV_per_atom": 0, "magnetic_order_without_4f_moments": "none"}, "notes_on_the_results": {"notes": ["Every transition is moved up by 1.02 eV, which makes the least direct gap 5.47 eV, as in HSE06. The band gap in HSE06 is 5.33 eV, and without phonons nothing is absorbed between the two.", "The transition across r²SCAN's least direct gap, at Γ, is allowed: its Kane energy 2|p|²/m is 1.15 eV, as a mean over polarisations (0.00 along a, 0.00 along b and 3.5 along c).", "Some polarisation reaches 1 per μm at 5.49 eV, and at 5.67 eV all of them do, a spread of 0.18 eV. By axis, it is first reached at 5.60 eV along a, 5.67 eV along b and 5.49 eV along c.", "Up to 12 eV, the mean ε₂, smoothed, has a peak of 5.6 at 10.7 eV.", "The onsets share the error of HSE06's gap. In our tests on crystals other than halides to which it gave 4 to 6 eV, HSE06 missed 14 measured band gaps by 0.4 eV on average, nearly always too narrow, and 28 edges of absorption by as much, either way."], "on_the_method": {"known_error": "We have no test with 4f electrons held in the core, and in our tests on 54 other crystals with direct gaps over 1.2 eV, it missed the refractive index measured below the gap by 3% on average."}}, "run_times": {"this_property": ["Our DFT code, HSE06 single point with band energies (20 atoms, 36 k-points, bands at 4 k-points): 96 s on 16 vCPUs (AMD EPYC).", "Our DFT code, r²SCAN single point with independent-particle optics, 2 runs (20 atoms, 75 k-points): 37 s (1 k-point for the optics, 65 empty bands) and 5.8 min (89 empty bands) on 4 vCPUs (AMD EPYC).", "Together these used 51 vCPU-minutes."]}}